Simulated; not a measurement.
{"material": "amorphous Ta₈₂Ti₁₈ oxide", "family": "amorphous high-κ oxides", "design": {"base": "Ta", "second": "Ti", "second_percent": 18, "third": null, "third_percent": 0, "fourth": null, "fourth_percent": 0, "nitrogen": 0}, "nominal_atomic_percent": {"O": 70.67, "Ta": 24.05, "Ti": 5.28}, "method": "One cell of this glass, which learned potentials quenched from the melt and DFT then relaxed. One cell's values scatter about the glass's. Springs kept the hot anions from pairing. So fast a quench leaves more disorder than a real glass has, and the composition may really crystallise or unmix. VASP then calculated the cells in r²SCAN+rVV10 at one k-point, without spin. A cell counts as relaxed if no force is over 0.15 eV/Å. A learned potential proposes how the ions follow a strain or a field, and directions in which it slides are pinned. That can leave one cell's modulus a fifth too high. The moduli are Voigt's averages, an upper bound. Neighbours are counted within 1.32 times the cation's usual distance to its three nearest anions, and their means are over the cations. The mean bond length averages each kind of bond's median. The formation energy is from the elements' crystals and molecules, whose runs had their own cutoff and k-meshes, with no correction. The electrons' responses are plain r²SCAN's. The spectrum is of independent electrons on a finer mesh, with the empty bands raised by HSE06's shift. Tauc's line is fitted where α is 30,000 to 200,000 per cm, and no gap is given where it ends well below the cells' lowest transitions. The index is at 633 nm, from ε∞ in a finite field, with that spectrum's dispersion.", "check_against_measurements": {"summary": "Against measurements on dense films and bulk glasses of oxides and oxynitrides, this method's mean error, and its root-mean-square error in a change, were: density 1% low and 5% (45 cases); Young's modulus 18% low and 21% (29 cases); index 1% high and 3% (34 cases); dielectric constant κ 3% low and 37% (76 cases); Tauc gap 13% low and 23% (31 cases, and 1 with no value). Over amorphous materials of all sorts, they were 1% high and 2% for 50 bond lengths, and 1% high and 13% for 53 coordination numbers. No formation energy or thermal conductivity was compared.", "properties": {"density": {"bar": "met", "least_change_taken_as_resolved": "12%"}, "Young's modulus": {"bar": "missed, with an error in a change of 21% (23% among films), against a bar of 11% and 64% for predicting no change", "least_change_taken_as_resolved": "26%"}, "refractive index": {"bar": "missed, with an error in a change of 4.1% among films, against a bar of 3.5% and 19% for predicting no change", "least_change_taken_as_resolved": "7%"}, "dielectric constant κ": {"bar": "missed, with an error in a change of 37% (45% among films), against a bar of 15% and 90% for predicting no change", "least_change_taken_as_resolved": "57%"}, "Tauc gap": {"bar": "missed, with an error in a change of 23%, against a bar of 9% and 39% for predicting no change", "least_change_taken_as_resolved": "26%"}, "mean bond length": {"bar": "missed, with an error in a change of 2.7% among films, against a bar of 2% and 22% for predicting no change", "least_change_taken_as_resolved": "4%"}, "mean coordination number": {"bar": "missed, with an error in a change of 13% (15% among films), against a bar of 10% and 69% for predicting no change", "least_change_taken_as_resolved": "17%"}}}, "atoms_in_the_cell": {"O": 70, "Ta": 24, "Ti": 5}, "density_g_per_cm3": 7.42, "youngs_modulus_gpa": 95.812, "mean_coordination": 5.828, "mean_bond_length_angstrom": 1.965, "formation_energy_ev_per_atom": -3.038, "static_dielectric_constant": 22.403, "refractive_index": 2.203, "tauc_gap_ev": 4.285, "bulk_modulus_gpa": 67.95, "shear_modulus_gpa": 37.871, "electronic_dielectric_constant": 4.633, "hse06_gap_between_levels_at_gamma_ev": 4.404, "failures": [], "structure_from_the_learned_potential": {"cubic_cell_side_angstrom": 11.039, "positions_angstrom": {"O": [[5.566, 6.639, 4.874], [9.058, 3.571, 5.638], [9.017, 10.845, 8.737], [8.217, 1.458, 3.713], [1.861, 2.766, 5.264], [5.714, 1.948, 1.736], [11.018, 1.735, 1.885], [4.513, 0.713, 3.925], [5.182, 8.083, 9.688], [2.498, 10.247, 7.719], [4.58, 4.288, 2.087], [0.615, 5.822, 9.168], [3.383, 6.215, 0.086], [6.596, 9.079, 0.593], [5.412, 3.02, 10.127], [3.995, 4.118, 4.773], [8.052, 9.207, 6.393], [2.789, 2.368, 2.911], [0.597, 6.603, 0.72], [1.442, 8.058, 2.484], [2.612, 2.5, 8.259], [8.336, 0.915, 6.239], [8.939, 7.064, 7.269], [0.523, 4.461, 1.918], [6.302, 10.998, 8.246], [6.803, 2.622, 7.081], [2.938, 6.559, 5.917], [10.859, 2.693, 4.102], [11.014, 1.938, 6.91], [0.387, 7.518, 6.301], [4.305, 10.472, 9.788], [10.735, 0.199, 4.009], [4.237, 9.411, 1.572], [1.887, 0.361, 5.426], [0.983, 0.599, 9.045], [3.079, 3.722, 10.818], [0.29, 3.013, 10.459], [10.711, 9.922, 7.03], [9.502, 4.831, 10.607], [2.542, 0.871, 10.907], [4.135, 1.501, 6.352], [8.228, 7.221, 4.781], [8.477, 7.229, 1.754], [10.936, 5.261, 4.634], [1.862, 8.85, 10.482], [9.014, 9.93, 2.386], [6.731, 8.609, 3.411], [2.196, 5.785, 3.375], [3.164, 9.348, 4.608], [4.785, 4.13, 7.446], [10.47, 5.24, 7.099], [8.68, 2.056, 1.058], [7.716, 2.452, 9.396], [7.486, 8.795, 8.997], [7.859, 4.951, 8.284], [6.016, 6.41, 1.098], [10.12, 7.858, 9.165], [10.376, 7.487, 3.736], [6.794, 4.193, 0.563], [1.746, 4.433, 6.868], [6.801, 0.374, 10.802], [6.161, 7.305, 7.213], [5.439, 9.692, 5.728], [2.556, 7.127, 8.516], [1.922, 10.919, 2.694], [6.18, 2.916, 4.361], [5.555, 5.442, 9.555], [4.115, 7.378, 2.945], [8.013, 6.626, 10.073], [8.994, 4.578, 1.962]], "Ta": [[1.518, 6.284, 7.247], [6.383, 3.829, 8.544], [4.71, 4.727, 0.25], [7.755, 1.022, 8.0], [1.343, 1.469, 3.754], [9.162, 9.068, 7.934], [5.646, 8.133, 1.918], [10.36, 3.445, 1.053], [3.414, 3.17, 6.571], [2.004, 2.423, 10.026], [9.935, 6.61, 5.539], [6.094, 9.82, 9.912], [8.025, 5.646, 0.75], [6.539, 8.182, 5.603], [2.471, 10.408, 9.623], [1.809, 6.914, 10.416], [0.03, 3.539, 5.774], [9.533, 0.677, 2.736], [9.608, 5.987, 8.895], [6.936, 2.123, 0.294], [3.846, 6.009, 4.399], [4.717, 2.619, 3.219], [0.889, 0.253, 7.098], [2.764, 9.271, 2.809]], "Ti": [[0.689, 6.304, 2.681], [4.025, 10.862, 5.363], [6.413, 7.048, 8.976], [7.742, 2.418, 5.286], [8.745, 8.258, 3.132]]}}, "structure_relaxed_by_dft": {"cubic_cell_side_angstrom": 10.847, "positions_angstrom": {"O": [[5.815, 6.741, 3.953], [8.526, 3.39, 5.29], [8.959, 10.636, 8.621], [7.791, 1.063, 3.616], [1.441, 2.779, 5.141], [5.414, 1.801, 1.613], [0.114, 1.455, 1.801], [4.278, 0.798, 4.156], [5.196, 7.871, 9.141], [2.692, 10.364, 7.594], [4.376, 4.404, 2.168], [0.627, 5.329, 9.108], [3.214, 6.192, 10.638], [6.354, 8.829, 0.674], [5.261, 2.95, 9.979], [3.776, 3.844, 4.596], [7.994, 9.058, 6.426], [2.577, 2.344, 2.701], [0.529, 6.591, 0.654], [1.576, 8.02, 2.246], [2.047, 2.73, 7.928], [8.016, 0.72, 6.118], [8.919, 6.88, 7.282], [0.763, 4.488, 1.938], [6.091, 10.7, 8.164], [6.533, 2.454, 6.948], [4.038, 6.355, 5.613], [10.322, 2.667, 3.615], [10.447, 1.831, 6.726], [0.46, 7.38, 5.938], [4.22, 10.086, 10.061], [10.466, 0.18, 4.067], [4.589, 9.424, 2.513], [1.882, 0.39, 5.395], [0.892, 0.639, 8.931], [2.961, 3.745, 10.619], [0.16, 2.851, 10.527], [10.703, 9.666, 6.994], [9.348, 4.626, 10.612], [2.579, 1.029, 10.659], [3.971, 1.658, 6.508], [8.267, 7.191, 4.757], [7.913, 7.165, 1.911], [10.642, 5.045, 4.483], [1.656, 8.795, 10.186], [9.11, 9.72, 2.07], [6.976, 8.917, 3.566], [2.183, 6.032, 3.842], [2.753, 8.629, 5.006], [4.574, 4.117, 7.358], [10.072, 4.814, 6.91], [8.513, 2.058, 1.224], [7.56, 2.387, 9.251], [7.548, 8.555, 8.956], [7.7, 4.805, 8.14], [5.834, 6.273, 0.999], [10.276, 7.538, 9.089], [10.285, 7.265, 3.471], [6.656, 4.059, 0.664], [1.992, 5.072, 6.482], [6.884, 0.276, 10.611], [6.263, 6.958, 6.816], [5.218, 9.539, 5.763], [2.366, 7.32, 8.042], [1.999, 10.619, 2.889], [6.014, 2.992, 4.099], [5.509, 5.357, 9.386], [3.934, 7.129, 2.456], [8.002, 6.427, 9.938], [8.884, 4.651, 2.145]], "Ta": [[2.347, 6.956, 6.247], [6.202, 3.701, 8.386], [4.578, 4.784, 0.193], [7.583, 0.892, 7.899], [1.207, 1.416, 3.615], [9.197, 8.816, 7.945], [5.763, 7.91, 2.229], [10.237, 3.422, 1.398], [3.093, 3.488, 6.431], [1.812, 2.524, 9.817], [9.82, 6.394, 5.52], [5.999, 9.513, 9.816], [7.834, 5.532, 0.82], [6.555, 8.244, 5.465], [2.457, 10.312, 9.515], [1.556, 6.826, 9.965], [10.42, 3.404, 5.488], [9.317, 0.638, 2.667], [9.586, 5.635, 8.81], [6.799, 2.03, 0.318], [4.079, 5.7, 3.798], [4.468, 2.401, 3.149], [0.795, 0.401, 7.018], [2.839, 8.999, 3.149]], "Ti": [[0.801, 6.362, 2.549], [3.809, 0.053, 5.825], [6.537, 6.834, 8.611], [7.287, 2.144, 5.081], [8.73, 8.219, 3.074]]}}, "run_times": ["melt and quench on the learned potential PET-MAD-S 1.6 (with VASP's single points, to correct its pressure), 6 runs (99 to 102 atoms): 5,666 to 8,362 s each on 4 vCPUs (AMD EPYC).", "r²SCAN+rVV10 relaxation in VASP, 6 runs (99 to 102 atoms): 467 to 5,455 s each on 16 vCPUs (AMD EPYC, Intel Xeon).", "r²SCAN response to a field in VASP, 4 runs (99 to 102 atoms): 1,741 to 4,110 s each on 16 vCPUs (AMD EPYC, Intel Xeon).", "r²SCAN+rVV10 force constants in VASP, 4 runs (99 to 102 atoms): 860 to 1,206 s each on 16 vCPUs (AMD EPYC).", "r²SCAN+rVV10 elastic constants in VASP, 6 runs (99 to 102 atoms): 1,045 to 1,786 s each on 16 vCPUs (AMD EPYC, Intel Xeon).", "HSE06 levels in VASP, 4 runs (99 to 102 atoms): 254 to 661 s each on 16 vCPUs (AMD EPYC).", "r²SCAN optical spectrum in VASP, 4 runs (99 to 102 atoms): 597 to 875 s each on 16 vCPUs (AMD EPYC, Intel Xeon)."]}